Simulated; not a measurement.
{"formula": "MgZr4Zn5", "space_group": "P4/mmm", "property": "relaxed structure and formation energy", "method": {"name": "r²SCAN", "program": "dft", "known_error": "On alloys and other crystals with few anions or none in our tests, it missed measured formation enthalpies by 0.05 eV per atom and volumes by 1.5% on average. Its competing phases and elements may have used any of our builds. Put on one zero, their energies agreed within 0.13 meV per atom in nine of ten, but about one magnetic run in fifty ended in another state."}, "notes": ["A learned potential took the relaxation's first steps, and DFT finished it. No distortion of lower symmetry was looked for, except any that an order of spins or orbitals brings, so the crystal may be unstable against one.", "The hull is built from a list of measured and predicted phases of these elements, in the same method. Most of those were relaxed by a learned potential and then loosely by DFT, which in a few left the potential's cell as it was.", "In our tests the cohesive energies of 22 transition metals missed by 0.4 eV per atom on average, and a compound carries its elements' errors in proportion.", "The states at the Fermi level are averaged over about 0.1 eV.", "A label such as Zr1 counts that element's sites, in the structure's order.", "The formation energy is relative to hcp Mg, ω-Zr (lower in r²SCAN than its usual form) and hcp Zn.", "Our list of phases has no other structure of this formula, so none was compared."], "structure": {"cell": {"a": 3.301, "c": 16.686}, "sites": [["Mg", "1a", 0, 0, 0], ["Zr", "2g", 0, 0, 0.1964], ["Zr", "2g", 0, 0, 0.3997], ["Zn", "1d", 0.5, 0.5, 0.5], ["Zn", "2h", 0.5, 0.5, 0.098], ["Zn", "2h", 0.5, 0.5, 0.3001]], "relaxed_in": "r²SCAN", "before_relaxation": {"source": "a calculated one from the Alexandria database", "space_group": "P4/mmm", "cell": {"a": 3.322, "c": 16.778}, "sites": [["Mg", "1a", 0, 0, 0], ["Zr", "2g", 0, 0, 0.1963], ["Zr", "2g", 0, 0, 0.3996], ["Zn", "1d", 0.5, 0.5, 0.5], ["Zn", "2h", 0.5, 0.5, 0.0969], ["Zn", "2h", 0.5, 0.5, 0.2999]]}}, "values": {"formation_energy_eV_per_atom": -0.258, "energy_above_hull_meV_per_atom": 47, "cohesive_energy_eV_per_atom": 3.44, "band_gap_eV": 0.0, "states_at_fermi_level_per_eV_per_atom": 0.36, "unenhanced_sommerfeld_coefficient_mJ_per_K2_per_mol_of_atoms": 0.84, "density_g_per_cm3": 6.54, "volume_Å3_per_atom": 18.19, "magnetic_order": "none", "dimensions_of_bonding": 3, "is_polar": false, "nearest_neighbours_Å": {"Mg–Zn": 2.85, "Zr–Zn": 2.85}, "neighbours": {"Mg": "8 Zn at 2.85 Å, 2 Zr at 3.28 Å and 4 Mg at 3.30 Å", "Zr1": "8 Zn (4 at 2.85 and 4 at 2.91 Å), 1 Mg at 3.28 Å and 5 Zr (4 at 3.30 and 1 at 3.39 Å)", "Zr2": "8 Zn at 2.87 Å and 6 Zr (4 at 3.30, 1 at 3.35 and 1 at 3.39 Å)", "Zn1": "8 Zr at 2.87 Å and 6 Zn (4 at 3.30 and 2 at 3.33 Å)", "Zn2": "4 Mg at 2.85 Å, 4 Zr at 2.85 Å and 6 Zn (1 at 3.27, 4 at 3.30 and 1 at 3.37 Å)", "Zn3": "8 Zr (4 at 2.87 and 4 at 2.91 Å) and 6 Zn (4 at 3.30, 1 at 3.33 and 1 at 3.37 Å)"}, "lowest_mixture_of_other_formulas": [{"formula": "ZrZn", "space_group": "Pm-3m", "share_of_atoms": 0.6, "formation_energy_eV_per_atom": -0.322, "structure_is_from": "the Materials Project"}, {"formula": "ZrZn2", "space_group": "Fd-3m", "share_of_atoms": 0.3, "formation_energy_eV_per_atom": -0.374, "structure_is_from": "the Materials Project"}, {"formula": "Mg", "share_of_atoms": 0.1}], "energy_above_that_mixture_meV_per_atom": 47}, "notes_on_the_results": {"notes": ["No lower state came from starting with parallel or opposed spins. The first, coarse run had moments, which died in the relaxation."]}, "run_times": {"relaxation_and_ground_state": ["The learned potential PET-MAD, first guess at the structure, which DFT may not use (10 atoms): 17 s on 4 vCPUs (AMD EPYC).", "r²SCAN single point, 7 runs (10 atoms): from 10 s (256 k-points, light settings) to 24 s (256 k-points, spin-polarised, light settings) on 4 vCPUs (AMD EPYC), summing to 2.1 min.", "r²SCAN single point, 5 runs (20 atoms, 128 k-points, spin-polarised, light settings): 11 to 19 s each on 16 vCPUs (AMD EPYC), summing to 67 s.", "r²SCAN relaxation, 3 runs (10 atoms): from 12 s (484 k-points, 5 steps) to 23 s (256 k-points, spin-polarised, 8 steps) on 16 vCPUs (AMD EPYC), summing to 56 s.", "r²SCAN single point with band energies (10 atoms, 288 k-points, bands at 141 k-points): 11 s on 16 vCPUs (AMD EPYC).", "Together these used 45 vCPU-minutes."]}}